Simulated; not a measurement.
{"formula": "WS2", "space_group": "P6_3/mmc", "property": "a dopant's or impurity's charge states, levels and formation energy", "of": {"defect": "Gd on W's site"}, "series": ["Guests on W's site in WS2 (P6_3/mmc)", "Gd on W's site in different crystals"], "results": {"r²SCAN+rVV10": {"method": {"name": "r²SCAN+rVV10 supercell at one k-point, searched from several starting structures in PBEsol, corrected for its size, and set against HSE06's band edges, with the energies of the states that are stable or nearly so from a larger supercell of 114 atoms at four k-points, with the 4f electrons of Gd held in the core, as many as Gd³⁺ has", "program": "VASP 6.6.1 for the supercells and the alignment of the band edges, and our DFT code for the host's permittivities, gap in HSE06 and competing phases, with our own scripts for the search, the relaxations and the size correction", "known_error": "As it's run here, 23 levels of single acceptors were 0.20 eV from measured ones on average, or 48% of their mean depth, and mostly too deep. It gave no value for 1 more, which may be the harder ones. The tests of the method as it's run here weren't blind: the calculation, and our rules for which values count, were refined after results on those cases had been seen, though nothing was fitted to them. With earlier builds and no larger supercell, a blind test missed our pass mark on 15 acceptors, whose depths were 0.20 eV from measured ones on average (75% of the mean depth), and mostly too large. Any level at which the 4f shell of Gd gains or loses an electron is missing, and so is any charge that needs one. Formation energies were checked only for 8 interstitial 3d metals in Si, and were 0.43 eV (16%) from measured ones on average, and mostly too low.", "formation_energies": "They are VASP's, all raised by 0.10 eV, which is our DFT code's difference from it on single points at a charge of −1, each with its own elements. That is because VASP's PAW files here are lighter."}, "values": {"host_band_gap_in_HSE06_eV": 1.58, "stable_charges": [0, -1, -2, -3], "transition_levels": [{"charges": "0/-1", "rests_on": "a hydrogen-like model with r²SCAN's band mass", "above_valence_band_eV": 0.09, "below_conduction_band_eV": 1.49, "kind": "shallow acceptor"}, {"charges": "-1/-2", "above_valence_band_eV": 0.82, "below_conduction_band_eV": 0.76}, {"charges": "-2/-3", "above_valence_band_eV": 1.29, "below_conduction_band_eV": 0.29}], "formation_energy_with_fermi_level_at_valence_band_top_eV": {"0": 4.3, "-1": 4.4, "-2": 5.22, "-3": 6.51}, "formation_energy_with_fermi_level_in_mid_gap_eV": 3.61, "growth_for_these_energies": {"favours_the_defect": "most", "chemical_potentials_from_elements_at_0_K_eV": {"Gd": -6.14, "W": -2.74}, "in_equilibrium_with": ["elemental S", "solid Gd₁₀S₁₉ from the Materials Project"]}, "unpaired_electrons_outside_4f_shells": {"-1": null, "-2": 1, "-3": 0}}, "bader_charges": {"method": "Bader's partition of r²SCAN+rVV10's density in our DFT code, on VASP's structures and spins, in units of e. They are usually much smaller than formal charges.", "by_the_cell's_charge": {"−1": {"guest": 1.59, "atom_that_it_replaces": 1.46, "nearest_neighbours": [{"element": "S", "count": 6, "mean_charge": -0.82, "in_the_perfect_crystal": -0.73}]}, "−2": {"guest": 1.56, "atom_that_it_replaces": 1.46, "nearest_neighbours": [{"element": "S", "count": 6, "mean_charge": -0.85, "in_the_perfect_crystal": -0.73}]}, "−3": {"guest": 1.53, "atom_that_it_replaces": 1.46, "nearest_neighbours": [{"element": "S", "count": 6, "mean_charge": -0.88, "in_the_perfect_crystal": -0.73}]}}}, "second_code": {"method": "Our DFT code repeated the stable states in r²SCAN+rVV10 as single points on VASP's structures and spins, with its own PAW files and its own energies of the elements. It then searched each for a lower electronic state, with the spin free and the atoms held. The structures, the band edges, any change in a larger supercell and any hydrogen-like estimate are taken from the first calculation, so those aren't checked.", "levels_above_valence_band": {"(−1/−2)": {"VASP_eV": 0.82, "dft_eV": 0.8, "difference_as_percent_of_the_gap": -1.3}, "(−2/−3)": {"VASP_eV": 1.29, "dft_eV": 1.27, "difference_as_percent_of_the_gap": -1.4}}, "formation_energy_from_the_elements_in_mid_gap": {"VASP_eV": 0.11, "dft_eV": 0.21, "difference_as_percent": 94.5}, "search_by_charge": {"−1": "It found no state more than 0.05 eV lower.", "−2": "It found no state more than 0.05 eV lower.", "−3": "It found no state more than 0.05 eV lower."}}, "g0w0": {"method": "Our DFT code ran G₀W₀ from r²SCAN, without spin–orbit coupling, on the host's own cell, with a k-mesh of 5×5×2, and on the defect's closed shells, with the supercell's 54 sites and one k-point. A closed shell's quasiparticle gives the level with the atoms held, and our own code corrects that for the cell's size, taking its charge as a point. It also adds the change that treating the layers as dielectric slabs makes to r²SCAN+rVV10's level in that cell. VASP's energy of the relaxation that follows is added where an electron leaves, and subtracted where one arrives. A level that takes several electrons at once is the mean of its steps. These levels weren't converged in the cell's size or checked against measurements, and a d or f level can depend strongly on the functional from which G₀W₀ starts.", "host's_gap_eV": 1.58, "levels": {"(−1/−2)": {"r²SCAN+rVV10's_level_as_percent_of_HSE06's_gap": 52, "G₀W₀'s_level_above_its_valence_band_eV": 0.79, "as_percent_of_its_gap": 50, "steps": [{"from_charge": -1, "to_charge": -2, "G₀W₀'s_level_with_the_atoms_held_eV": 0.73, "r²SCAN+rVV10's_relaxation_energy_eV": 0.04, "change_in_a_larger_supercell_eV": 0.1}]}, "(−2/−3)": {"r²SCAN+rVV10's_level_as_percent_of_HSE06's_gap": 82, "doubt": "Our DFT code warned of this quasiparticle, or it mixes several of r²SCAN's orbitals.", "G₀W₀'s_level_above_its_valence_band_eV": 1.38, "as_percent_of_its_gap": 87, "steps": [{"from_charge": -3, "to_charge": -2, "G₀W₀'s_level_with_the_atoms_held_eV": 1.31, "r²SCAN+rVV10's_relaxation_energy_eV": 0.01, "change_in_a_larger_supercell_eV": 0.05}]}}}}, "HSE06": {"method": {"name": "HSE06 supercell at one k-point, with the atoms relaxed from where r²SCAN+rVV10 left them after a search in PBEsol, and corrected for its size, with r²SCAN+rVV10's changes of energy in a larger supercell of 114 atoms at four k-points, with the 4f electrons of Gd held in the core, as many as Gd³⁺ has", "program": "Our DFT code, after the semilocal runs in VASP 6.6.1, with our own scripts for the search, the relaxations and the size correction", "known_error": "As it's run here, 22 levels of single acceptors were 0.12 eV from measured ones on average, or 29% of their mean depth. It gave no value for 2 more, which may be the harder ones. The tests of the method as it's run here weren't blind: the calculation, and our rules for which values count, were refined after results on those cases had been seen, though nothing was fitted to them. Any level at which the 4f shell of Gd gains or loses an electron is missing, and so is any charge that needs one."}, "values": {"host_band_gap_eV": 1.59, "stable_charges": [0, -1, -2, -3], "transition_levels": [{"charges": "0/-1", "rests_on": "a hydrogen-like model with r²SCAN's band mass", "above_valence_band_eV": 0.09, "below_conduction_band_eV": 1.5, "kind": "shallow acceptor"}, {"charges": "-1/-2", "above_valence_band_eV": 0.68, "below_conduction_band_eV": 0.91}, {"charges": "-2/-3", "above_valence_band_eV": 1.16, "below_conduction_band_eV": 0.43}]}}, "DD-RSH-CAM": {"method": {"name": "DD-RSH-CAM supercell at one k-point, with the atoms relaxed from where r²SCAN+rVV10 left them after a search in PBEsol, and corrected for its size, with r²SCAN+rVV10's changes of energy in a larger supercell of 114 atoms at four k-points, with the 4f electrons of Gd held in the core, as many as Gd³⁺ has", "program": "Our DFT code, after the semilocal runs in VASP 6.6.1, with our own scripts for the search, the relaxations and the size correction", "known_error": "As it's run here, 20 levels of single acceptors were 0.53 eV from measured ones on average, or 122% of their mean depth, and mostly too deep. We count that as a miss. It gave no value for 4 more, which may be the harder ones. The tests of the method as it's run here weren't blind: the calculation, and our rules for which values count, were refined after results on those cases had been seen, though nothing was fitted to them. Any level at which the 4f shell of Gd gains or loses an electron is missing, and so is any charge that needs one."}, "values": {"host_band_gap_eV": 1.62, "stable_charges": [0, -1, -2, -3], "transition_levels": [{"charges": "0/-1", "rests_on": "a hydrogen-like model with r²SCAN's band mass", "above_valence_band_eV": 0.09, "below_conduction_band_eV": 1.52, "kind": "shallow acceptor"}, {"charges": "-1/-2", "above_valence_band_eV": 0.73, "below_conduction_band_eV": 0.89}, {"charges": "-2/-3", "above_valence_band_eV": 1.21, "below_conduction_band_eV": 0.41}]}}}, "agreement": "The functionals r²SCAN+rVV10, HSE06 and DD-RSH-CAM agree that this defect can turn negative (an acceptor level), and that it is stable at a charge of 0, −1, −2 and −3. A level counts here however deep it is, and needn't dope the crystal. Of the levels that can be compared, (−1/−2) differs most: r²SCAN+rVV10, HSE06 and DD-RSH-CAM put it 52%, 43% and 45% of the way up their gaps, and differ by 9% of the gap. These results aren't independent: the hybrids start from r²SCAN+rVV10's structures and spins, or from each other's, and try no other charge, and r²SCAN+rVV10 takes HSE06's band edges.", "formation_energy_from_the_elements_in_mid_gap": {"about": "The guest comes from its element at 0 K, and any atom that it replaces returns to its own, so no compound limits their chemical potentials. The Fermi level is in the middle of HSE06's gap, and each method has its own lowest charge there. The elements have r²SCAN's structures and magnetic orders in each method, but for weak moments and moves worth under 0.05 eV, and any change that r²SCAN found in a larger supercell is added in each. Unless it's noted otherwise, the r²SCAN and rev-vdW-DF2 values are VASP's, shifted by our DFT code's difference from it on single points in r²SCAN. The HSE06 value comes from the same code and supercells as its levels, with no dispersion forces. The rev-vdW-DF2 value comes from single points in VASP on r²SCAN's structures and spins, at each charge within 0.5 eV of the lowest in r²SCAN. HSE06's and rev-vdW-DF2's formation energies haven't been checked against measurements. The charge in mid-gap is −1 in r²SCAN+rVV10, −2 in HSE06, −1 in rev-vdW-DF2. HSE06's value rests on elemental W, and a hybrid is poorly suited to a metal with partly filled d bands. The 4f electrons of Gd are held in the core, in the metal too, which may move all these values alike by some tenths of an eV.", "r²SCAN+rVV10": {"program": "VASP, shifted towards our DFT code", "charge": -1, "energy_eV": 0.21}, "HSE06": {"program": "our DFT code", "charge": -2, "energy_eV": 0.37, "by_charge_with_fermi_level_at_valence_band_top_eV": {"−1": 1.27, "−2": 1.96, "−3": 3.12}}, "rev-vdW-DF2": {"program": "VASP, shifted towards our DFT code", "charge": -1, "energy_eV": 0.36}, "agreement": {"on_the_sign": "they agree", "spread_eV": 0.16, "spread_as_percent_of_the_mean_size": 51}}, "explaining_quantities": {"about": "These are for the first supercell, and the charges that came out stable, except those whose energy is only an estimate. Each functional relaxes from the last one's structure, and stops once it's predicted to gain under 8 meV more (16 in r²SCAN, after its first step), so distances may be a few hundredths of an Å off its own minimum, or still the last one's. One k-point can split bonds that should be equal, by as much as 6% for a soft centre in a narrow gap, and so a splitting of that size doesn't show a real distortion. A guest's move off its site may be false too. Orbitals are Kohn–Sham ones at the supercell's one k-point, which misses the band edges, and count from that functional's own valence-band top with no correction for the cell's charge, so they aren't transition levels. The nearest atoms needn't all be bonded.", "host_band_edges_on_r²SCAN+rVV10's_structure_with_the_mean_potentials_aligned": {"r²SCAN+rVV10": {"valence_band_top_eV": 0.0, "conduction_band_bottom_eV": 1.15}, "HSE06": {"valence_band_top_eV": -0.25, "conduction_band_bottom_eV": 1.33}}, "host_static_permittivity_in_r²SCAN_principal_values": [5.4, 13.3, 13.3], "r²SCAN+rVV10": {"moments_and_shares": "within VASP's atomic spheres", "nearest_atoms_of_the_replaced_atom_Å": {"S": [2.4, 2.4, 2.41, 2.41, 2.41, 2.41]}, "by_charge": {"-1": {"is_settled": false, "no_atom_moved_in_this_functional": true, "nearest_atoms_Å": {"S": [2.58, 2.58, 2.59, 2.59, 2.6, 2.6], "W": [3.21, 3.21]}, "guest_off_its_site_Å": 0.02, "largest_move_of_a_host_atom_Å": 0.22, "the_cell's_moment_μB": 0, "highest_filled_orbital": {"eV": -0.05, "percent_on_the_guest": 8}, "lowest_empty_orbital": {"eV": 0.33, "percent_on_the_guest": 11}}, "-2": {"no_atom_moved_in_this_functional": true, "nearest_atoms_Å": {"S": [2.58, 2.58, 2.6, 2.6, 2.6, 2.6], "W": [3.21, 3.22, 3.22, 3.23]}, "guest_off_its_site_Å": 0.02, "largest_move_of_a_host_atom_Å": 0.21, "the_cell's_moment_μB": 1, "moment_on_the_guest_μB": 0.09, "highest_filled_orbital": {"eV": 0.51, "percent_on_the_guest": 11}, "lowest_empty_orbital": {"eV": 0.73, "percent_on_the_guest": 11}}, "-3": {"no_atom_moved_in_this_functional": true, "nearest_atoms_Å": {"S": [2.59, 2.58, 2.6, 2.6, 2.6, 2.6], "W": [3.21, 3.21, 3.21, 3.22, 3.23]}, "guest_off_its_site_Å": 0.01, "largest_move_of_a_host_atom_Å": 0.2, "the_cell's_moment_μB": 0, "highest_filled_orbital": {"eV": 0.87, "percent_on_the_guest": 11}, "lowest_empty_orbital": {"eV": 1.4, "percent_on_the_guest": 0}}}}, "HSE06": {"moments_and_shares": "Hirshfeld's and Voronoi's, in our DFT code", "nearest_atoms_of_the_replaced_atom_Å": {"S": [2.39, 2.39, 2.4, 2.4, 2.4, 2.4]}, "by_charge": {"-1": {"nearest_atoms_Å": {"S": [2.58, 2.58, 2.59, 2.59, 2.6, 2.6], "W": [3.22, 3.22]}, "guest_off_its_site_Å": 0.02, "largest_move_of_a_host_atom_Å": 0.22, "the_cell's_moment_μB": 0, "highest_filled_orbital": {"eV": -0.13, "percent_on_the_guest": 6}, "lowest_empty_orbital": {"eV": 0.65, "percent_on_the_guest": 8}}, "-2": {"no_atom_moved_in_this_functional": true, "nearest_atoms_Å": {"S": [2.58, 2.58, 2.59, 2.59, 2.59, 2.59], "W": [3.21, 3.22, 3.22]}, "guest_off_its_site_Å": 0.02, "largest_move_of_a_host_atom_Å": 0.21, "the_cell's_moment_μB": 1, "moment_on_the_guest_μB": 0.1, "highest_filled_orbital": {"eV": 0.51, "percent_on_the_guest": 8}, "lowest_empty_orbital": {"eV": 1.09, "percent_on_the_guest": 8}}, "-3": {"nearest_atoms_Å": {"S": [2.59, 2.59, 2.6, 2.6, 2.6, 2.6], "W": [3.21, 3.21, 3.21, 3.22, 3.23, 3.23]}, "guest_off_its_site_Å": 0.01, "largest_move_of_a_host_atom_Å": 0.21, "the_cell's_moment_μB": 0, "highest_filled_orbital": {"eV": 0.92, "percent_on_the_guest": 8}, "lowest_empty_orbital": {"eV": 1.76, "percent_on_the_guest": 0}}}}, "DD-RSH-CAM": {"moments_and_shares": "Hirshfeld's and Voronoi's, in our DFT code", "nearest_atoms_of_the_replaced_atom_Å": {"S": [2.39, 2.39, 2.4, 2.4, 2.4, 2.4]}, "by_charge": {"-1": {"nearest_atoms_Å": {"S": [2.59, 2.59, 2.6, 2.6, 2.6, 2.6], "W": [3.22, 3.22, 3.23, 3.23]}, "guest_off_its_site_Å": 0.02, "largest_move_of_a_host_atom_Å": 0.23, "the_cell's_moment_μB": 0, "highest_filled_orbital": {"eV": -0.09, "percent_on_the_guest": 7}, "lowest_empty_orbital": {"eV": 0.71, "percent_on_the_guest": 8}}, "-2": {"nearest_atoms_Å": {"S": [2.59, 2.59, 2.6, 2.6, 2.61, 2.61], "W": [3.22, 3.22, 3.22, 3.23, 3.23, 3.23]}, "guest_off_its_site_Å": 0.01, "largest_move_of_a_host_atom_Å": 0.22, "the_cell's_moment_μB": 1, "moment_on_the_guest_μB": 0.1, "highest_filled_orbital": {"eV": 0.51, "percent_on_the_guest": 8}, "lowest_empty_orbital": {"eV": 1.14, "percent_on_the_guest": 9}}, "-3": {"nearest_atoms_Å": {"S": [2.59, 2.59, 2.6, 2.6, 2.61, 2.61], "W": [3.21, 3.21, 3.21, 3.22, 3.23, 3.23]}, "guest_off_its_site_Å": 0.01, "largest_move_of_a_host_atom_Å": 0.21, "the_cell's_moment_μB": 0, "highest_filled_orbital": {"eV": 0.9, "percent_on_the_guest": 8}, "lowest_empty_orbital": {"eV": 1.84, "percent_on_the_guest": 0}}}}}, "structure": {"host": {"relaxed_in": "r²SCAN+rVV10", "relaxed_by": "our DFT code", "cell": {"a": 3.17, "c": 12.494}, "sites": [["W", "2c", "1/3", "2/3", 0.25], ["S", "4f", "1/3", "2/3", 0.6249]], "starting_structure": "a measured one from the Crystallography Open Database"}, "defect_in_r²SCAN+rVV10": {"supercell_vectors_Å": [[9.511, 0.0, 0.0], [4.756, 8.237, 0.0], [0.0, 0.0, 12.494]], "the_16_nearest_atoms_from_the_guest_by_charge_Å": {"-1, not settled": [["S", -1.74, -1.0, -1.61], ["S", -1.74, -1.0, 1.62], ["S", 1.78, -1.0, -1.6], ["S", 1.77, -1.0, 1.61], ["S", 0.02, 2.04, -1.6], ["S", 0.02, 2.04, 1.61], ["W", -3.21, -0.01, 0.01], ["W", -1.62, -2.77, 0.01], ["W", 1.67, -2.77, 0.0], ["W", 3.23, -0.01, 0.01], ["W", 1.6, 2.81, 0.01], ["W", -1.56, 2.83, 0.01], ["S", 0.03, -3.62, -1.54], ["S", 0.03, -3.63, 1.54], ["S", -3.14, 1.85, -1.54], ["S", -3.14, 1.85, 1.55]], "-2": [["S", -1.74, -1.0, 1.63], ["S", -1.74, -1.0, -1.63], ["S", 1.77, -0.99, -1.62], ["S", 1.76, -0.99, 1.63], ["S", 0.02, 2.03, 1.62], ["S", 0.02, 2.03, -1.62], ["W", -1.62, -2.77, 0.0], ["W", -3.22, -0.01, 0.0], ["W", 1.66, -2.76, 0.0], ["W", -1.57, 2.82, 0.0], ["W", 3.23, -0.01, 0.0], ["W", 1.6, 2.81, 0.0], ["S", 0.02, -3.63, -1.54], ["S", 0.02, -3.63, 1.54], ["S", -3.14, 1.85, -1.54], ["S", -3.14, 1.85, 1.54]], "-3": [["S", -1.73, -0.99, 1.65], ["S", -1.73, -0.99, -1.64], ["S", 1.76, -0.99, -1.64], ["S", 1.76, -0.99, 1.64], ["S", 0.02, 2.02, 1.64], ["S", 0.02, 2.02, -1.64], ["W", 1.64, -2.76, 0.0], ["W", -1.62, -2.77, 0.0], ["W", -1.57, 2.8, 0.0], ["W", -3.22, -0.01, 0.0], ["W", 1.59, 2.81, 0.0], ["W", 3.23, -0.02, 0.0], ["S", 0.02, -3.64, -1.54], ["S", 0.02, -3.64, 1.54], ["S", -3.15, 1.84, 1.54], ["S", -3.15, 1.84, -1.54]]}}}, "notes": {"on all the methods": ["Charges from +1 to −3 were calculated, in a supercell of 54 atoms whose images lie 9.5 Å apart. There, at one mean-value k-point, away from Γ, VASP relaxed 42 defect structures with PBEsol, and then, with r²SCAN+rVV10, the best at each charge that the defect held. A relaxation stops, often at its first step in the second functional, once it is predicted to gain under 4 meV more in the first or 8 meV in the second (16 after its first step), and that gain is counted. One that runs out of steps may have up to 50 meV left. The size correction (after Kumagai and Oba) uses a static permittivity of 5.4 to 13.3 by axis. That correction takes the crystal as uniform, and served for the search's comparisons of sites, structures and spins in PBEsol and r²SCAN+rVV10, and for relaxation energies. For the formation energies and levels it was then replaced, in each functional and supercell, by a like correction for a Gaussian charge in a stack of dielectric slabs, one for each layer, with 0.8 Å of vacuum between them and the same overall permittivities. That includes a dipole across the nearest gap between layers, whose size was matched to the far atoms' potentials. None of the tests against measurements used the slabs. Of the structures in PBEsol, 20 began from random distortions, at charges of +1, 0, −1, −2 and −3. Where PBEsol left other forms near the best there, the lowest few were relaxed in r²SCAN+rVV10 too. That stage found no clearly lower state that is counted.", "This Gd has its usual valence at a charge of −1, so at −3 the last electrons may be trapped on the host's atoms beside it.", "Only the nearest neighbours are listed, so longer bonds may be left out.", "Every value leaves out spin–orbit coupling, which in r²SCAN+rVV10 narrows the host's gap by 0.05 eV (4%).", "The host was relaxed with its symmetry kept. On a coarser k-mesh that both codes took, VASP's gap with the supercell's PAW files differs from our DFT code's in HSE06 by +0.033 eV (+2.1%), and in DD-RSH-CAM by +0.042 eV (+2.6%). The conduction-band bottom is set by our DFT code's gap, so depths below it from VASP's cells would change by as much against VASP's own.", "DD-RSH-CAM's share of exact exchange comes from the electronic permittivity in r²SCAN, and wasn't made self-consistent. Fitted to the screening in the random-phase approximation on r²SCAN's bands, its inverse range is 1.40 Å⁻¹.", "The search can still miss a lower structure. In 91 settled defects of a random sample, twelve further random starting structures at each charge that they held lowered the least energy at some Fermi level by over 0.1 eV in 11, in r²SCAN's first supercell. The median of those falls was 0.4 eV (17% of the gap), and the largest 1.9 eV. Counting unstable charges too, 27 of 424 states fell by over 0.1 eV. This record's values include no such further random structures.", "To scale any error here, 0.1 eV is 6.3% of this crystal's gap in HSE06. The tests and other runs of ours that the methods' notes cite mostly used earlier builds of the programs."], "on r²SCAN+rVV10": ["Aligned by the mean electrostatic potential, HSE06's valence-band top lies 0.25 eV below r²SCAN+rVV10's, and its conduction-band bottom 0.19 eV above r²SCAN+rVV10's, whose gap is 1.15 eV with the supercell's settings. Unless it is said below, a deep level stays put while those edges move, so its depth changes by that edge's shift.", "With r²SCAN+rVV10, VASP also relaxed the states that are stable or nearly so in a larger supercell, of 114 atoms whose images lie 13.8 Å apart, and corrected them likewise. That changed their energies by −0.40 eV at 0, −0.44 eV at −1, −0.34 eV at −2 and −0.29 eV at −3. In that cell they and the perfect crystal were last relaxed with four k-points in place of one, which by itself changed their energies by up to 0.02 eV. But at 0 the run with four can't be used, as it didn't finish, moved the far atoms too or brought one of the defect's levels into a band. So the energy there is less sure, and takes that change from the nearest charge that has its own. The results include those changes, while the structures are the first cell's. Any other charge takes the change of the nearest one that was repeated. Counting from the valence-band top, the first cell alone gave (0/−1) at 0.12 eV; (−1/−2) at 0.72 eV; (−2/−3) at 1.24 eV. A still larger cell might move (−1/−2) and the formation energy by up to as much again, either way.", "The level (0/−1) is shallow: no deeper state of its hole was found by a search that began in PBEsol, and a hydrogen-like model with a calculated band mass of 0.67 free-electron masses binds it by roughly 0.094 eV.", "At a charge of −1, it has 6 S at 2.59 Å, where W had 6 S at 2.41 Å. At a charge of −2, with one unpaired electron and 79% of the atoms' spin on six W and one Gd, it has 6 S at 2.59 Å, where W had 6 S at 2.41 Å. At a charge of −3, it has 6 S at 2.59 Å, where W had 6 S at 2.41 Å.", "Each layer's mean position in its plane was held, since in a supercell one defect can make whole layers slide, as it couldn't in a large crystal. The spin isn't settled, since in the first supercell, with two unpaired electrons the charge of −1 lies only about 0.08 eV higher than with none. The 4f electrons of Gd are held in the core, so any band edge, level or trapping that they would bring is left out. That near the conduction-band bottom, and at so high a charge, (−2/−3) may not lie in the gap at all, given the error of the correction for the cell's size.", "With the Fermi level at the valence-band top, the formation energy is 4.80 eV at a charge of +1. By these runs that charge is never stable, and in a larger cell the defect may not keep it.", "The chemical potentials rest on energies at 0 K in r²SCAN+rVV10, by our DFT code, of the elements, the host and any competing phases, each relaxed within its symmetry and searched for lower magnetic states in small cells. Those phases were picked from lists of known and predicted crystals by earlier calculations and learned potentials' estimates, so one may have been missed. Unmeasured cells that seem to be only the host with a little of the guest weren't counted.", "In our DFT code's runs too the 4f electrons of Gd were held in the core, which can put a potential that is counted from the metal some tenths of an eV off."], "on HSE06": ["Our DFT code then relaxed the perfect cell and seven of the defect's structures in HSE06, on the same lattice but without dispersion forces. The perfect cell's atoms moved by up to 0.01 Å, which gained 0.04 eV, and the defect's structures were given the same moves beforehand. The valence-band top and the gap of 1.59 eV are HSE06's by our DFT code for the crystal's own cell, whose atoms were relaxed likewise, but on a k-mesh and with its symmetry kept. That widened the gap by 0.01 eV.", "At each structure's end our DFT code searched for a lower electronic state, with the net spin free. The atoms were held in that search, so it can miss a state that is lower only once they have moved. For the states that count it found none more than 0.03 eV lower.", "With r²SCAN+rVV10, VASP also relaxed the states that are stable or nearly so in a larger supercell, of 114 atoms whose images lie 13.8 Å apart, and corrected them likewise. That changed their energies by −0.40 eV at 0, −0.44 eV at −1, −0.34 eV at −2 and −0.29 eV at −3. In that cell they and the perfect crystal were last relaxed with four k-points in place of one, which by itself changed their energies by up to 0.02 eV. But at 0 the run with four can't be used, as it didn't finish, moved the far atoms too or brought one of the defect's levels into a band. So the energy there is less sure, and takes that change from the nearest charge that has its own. HSE06 wasn't run in that cell, and its energies at those charges are given the same changes. A still larger cell might move a level by up to as much again, either way. Any other charge takes the change of the nearest one that was repeated.", "As the Fermi level rises through the gap, the defect's charge goes from 0 to −1, then −2, then −3. (0/−1) is shallow: no deeper state of its hole was found, and a hydrogen-like model with a calculated band mass of 0.67 free-electron masses binds it by roughly 0.094 eV. (−1/−2) lies 0.68 eV above the valence-band top and 0.91 eV below the conduction-band bottom. (−2/−3) lies 1.16 eV above the valence-band top and 0.43 eV below the conduction-band bottom. No positive state was found to be stable in the gap (though the crossing (+1/−1) lies only 0.25 eV inside the valence band).", "Counting from the valence-band top, the study from r²SCAN+rVV10's energies, in HSE06's gap of 1.58 eV on r²SCAN's structure, has (0/−1) shallow, about 0.094 eV from the valence-band top by a hydrogen-like model; (−1/−2) at 0.82 eV; (−2/−3) at 1.29 eV.", "At a charge of −1, it has 6 S at 2.59 Å, where W had 6 S at 2.40 Å. At a charge of −2, with one unpaired electron and 65% of the atoms' spin on six W and one Gd, it has 6 S at 2.59 Å, where W had 6 S at 2.40 Å. At a charge of −3, it has 6 S at 2.59 Å, where W had 6 S at 2.40 Å.", "The defect's own relaxation in HSE06 gained 0.01 eV at +1, 0.01 eV at 0, 0.00 eV at −1, 0.00 eV at −2 and 0.01 eV at −3.", "Each layer's mean position in its plane was held, since in a supercell one defect can make whole layers slide, as it couldn't in a large crystal. The 4f electrons of Gd are held in the core, so any band edge, level or trapping that they would bring is left out.", "A shallow level's depth isn't the hybrid's own, since the model takes the mass and permittivity that the study in r²SCAN used."], "on DD-RSH-CAM": ["Our DFT code then relaxed the perfect cell and seven of the defect's structures in DD-RSH-CAM, on the same lattice but without dispersion forces. The perfect cell's atoms moved by up to 0.01 Å, which gained 0.03 eV, and the defect's structures were given the same moves beforehand. The valence-band top and the gap of 1.62 eV are DD-RSH-CAM's by our DFT code for the crystal's own cell, whose atoms were relaxed likewise, but on a k-mesh and with its symmetry kept. That widened the gap by 0.01 eV. DD-RSH-CAM's share of exact exchange falls from 100% at short range to 9% at long range, which is the inverse of the crystal's electronic permittivity, and is half way between at 0.3 Å. Where a band edge is made of d levels whose shell isn't full, DD-RSH-CAM's gap can be far too wide: by 1 to 3 eV in the monoxides from MnO to NiO (Liu et al., 2020, J. Phys.: Condens. Matter 32, 015502). In our tests it is 0.7 eV too wide in TiO₂, whose shell is empty, and in LiCoO₂, whose cobalt has no moment, it is 6.5 eV where HSE06 gives 4.2.", "At each structure's end our DFT code searched for a lower electronic state, with the net spin free. The atoms were held in that search, so it can miss a state that is lower only once they have moved. For the states that count it found none more than 0.03 eV lower.", "With r²SCAN+rVV10, VASP also relaxed the states that are stable or nearly so in a larger supercell, of 114 atoms whose images lie 13.8 Å apart, and corrected them likewise. That changed their energies by −0.40 eV at 0, −0.44 eV at −1, −0.34 eV at −2 and −0.29 eV at −3. In that cell they and the perfect crystal were last relaxed with four k-points in place of one, which by itself changed their energies by up to 0.02 eV. But at 0 the run with four can't be used, as it didn't finish, moved the far atoms too or brought one of the defect's levels into a band. So the energy there is less sure, and takes that change from the nearest charge that has its own. DD-RSH-CAM wasn't run in that cell, and its energies at those charges are given the same changes. A still larger cell might move a level by up to as much again, either way. Any other charge takes the change of the nearest one that was repeated.", "As the Fermi level rises through the gap, the defect's charge goes from 0 to −1, then −2, then −3. (0/−1) is shallow: no deeper state of its hole was found, and a hydrogen-like model with a calculated band mass of 0.67 free-electron masses binds it by roughly 0.094 eV. (−1/−2) lies 0.73 eV above the valence-band top and 0.89 eV below the conduction-band bottom. (−2/−3) lies 1.21 eV above the valence-band top and 0.41 eV below the conduction-band bottom. No positive state was found to be stable in the gap (though the crossing (+1/−1) lies only 0.18 eV inside the valence band).", "Counting from the valence-band top, the study from r²SCAN+rVV10's energies, in HSE06's gap of 1.6 eV, has (0/−1) shallow, about 0.094 eV from the valence-band top by a hydrogen-like model; (−1/−2) at 0.82 eV; (−2/−3) at 1.29 eV. That puts (−1/−2) 0.76 eV and (−2/−3) 0.29 eV below HSE06's conduction-band bottom.", "At a charge of −1, it has 6 S at 2.60 Å, where W had 6 S at 2.40 Å. At a charge of −2, with one unpaired electron and 65% of the atoms' spin on six W and one Gd, it has 6 S at 2.60 Å, where W had 6 S at 2.40 Å. At a charge of −3, it has 6 S at 2.60 Å, where W had 6 S at 2.40 Å.", "The defect's own relaxation in DD-RSH-CAM gained 0.01 eV at +1, 0.02 eV at 0, 0.01 eV at −1, 0.01 eV at −2 and 0.01 eV at −3.", "Each layer's mean position in its plane was held, since in a supercell one defect can make whole layers slide, as it couldn't in a large crystal. The 4f electrons of Gd are held in the core, so any band edge, level or trapping that they would bring is left out.", "A shallow level's depth isn't the hybrid's own, since the model takes the mass and permittivity that the study in r²SCAN used."]}, "run_times": ["HSE06 single point, with a search for lower states, in our DFT code (54 atoms): 16 s on one H200.", "HSE06 relaxation, with a search for lower states, in our DFT code, 8 runs (54 atoms): 15 to 47 s each on one H200.", "HSE06 band edges of the host in our DFT code, 2 runs (6 atoms): 17 to 28 s each on 16 vCPUs (AMD EPYC, Intel Xeon).", "HSE06 relaxation of the host's own cell in our DFT code (6 atoms): 15 s on 8 vCPUs (AMD EPYC).", "DD-RSH-CAM single point, with a search for lower states, in our DFT code (54 atoms): 28 s on one H200.", "DD-RSH-CAM relaxation, with a search for lower states, in our DFT code, 8 runs (54 atoms): 15 to 51 s each on one H200.", "DD-RSH-CAM band edges of the host in our DFT code, 2 runs (6 atoms): 13 to 14 s each on 16 vCPUs (AMD EPYC, Intel Xeon).", "DD-RSH-CAM relaxation of the host's own cell in our DFT code (6 atoms): 13 s on 8 vCPUs (AMD EPYC).", "HSE06 single point of a reference in our DFT code, 2 runs (1 to 2 atoms): 19 to 47 s each on 8 vCPUs (AMD EPYC, Intel Xeon).", "r²SCAN+rVV10 single point, with a search for lower states, in our DFT code, 4 runs (54 atoms): 60 to 308 s each on 8 vCPUs (Intel Xeon).", "r²SCAN+rVV10 single point of a reference in our DFT code, 2 runs (1 to 2 atoms): 6 to 12 s each on 8 vCPUs (AMD EPYC, Intel Xeon).", "G₀W₀ of the host in our DFT code (6 atoms): 14 s on 16 vCPUs (Intel Xeon).", "G₀W₀ of a doped supercell in our DFT code, 2 runs (54 atoms): 75 to 188 s each on 16 vCPUs (Intel Xeon)."]}